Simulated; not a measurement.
{"material": "amorphous SiO₂/largely crystalline HfO₂ with an oxide layer of 75% Ta and 25% B", "family": "dipole layers between amorphous silica and largely crystalline hafnia", "design": {"dopant": "Ta", "codopant": "B", "share": 25}, "added_cations_1e14_per_cm2": {"B": 1.81, "Ta": 5.44}, "method": "Learned potentials made this structure. NEP89 quenched the two films, and PET-MAD relaxed them, and then, with every mass set to 25 u, melted the middle of the stack at 5000 K, held it at 3200 K for 4.5 ps, cooled it to 1400 K in 9 ps and then to 100 K, and relaxed it. r²SCAN at 500 eV (PAW, Γ point, dipole correction) then relaxed it for up to 12 steps, towards 0.12 eV/Å. Atoms tagged 0 stayed where the potentials put them, and those tagged 2 moved as one body. The undoped stacks' and crystalline oxides' values were calculated beforehand in the DFT code, with the same PAW files. A threshold shift is the vacuum step of a blank, which is the same stack with a layer of HfO₂, less this stack's.", "check_against_measurements": "This method missed its check: for six elements, differences between mean shifts were 0.32 V off, where 0.25 was allowed and predicting no change gives 0.44. That supports a large change's direction, and not its size. The other quantities are unchecked.", "limits": "There is no silicon channel, gate metal or fixed charge, and the layer was put at the interface by hand. The potentials have no explicit long-range electrostatics. PET-MAD's energies favour large dipoles more than r²SCAN's do, so it probably exaggerates differences between layers. The slab's free faces can set its gap. The melt's height is fixed by an assumed volume for each oxide, which the added thickness mostly repeats.", "note": "This is one small glass. Its step scatters from glass to glass by 0.6 to 1.2 V, depending on the layer, so only the mean of many is a prediction. A state's shares are as the DFT code divides it among the atoms, and another division would give other shares.", "zero_of_the_shifts": "The blank only adds HfO₂ to HfO₂, which should shift nothing, yet its vacuum step lies 0.26 ± 0.05 V from that of the stack with no layer, for an unknown cause. So the zero of these shifts is unsure by about that much, and those from the blank were mostly more negative than the measured ones. This layer's mean shift is negative from the blank and positive from the stack with no layer, so the calculation doesn't show which way it moves a threshold.", "threshold_shift_of_all_cells_V": {"mean": -0.189, "standard_error": 0.071, "cells": 127, "mean_from_the_stack_with_no_layer": 0.075}, "r2SCAN": {"vacuum_step_hafnia_less_silica_eV": -0.966, "slab_gap_eV": 4.082, "highest_filled_state_shares": {"O": 0.95, "Si": 0.0, "Hf": 0.04, "Ta": 0.0, "B": 0.0}, "lowest_empty_state_shares": {"O": 0.35, "Si": 0.0, "Hf": 0.07, "Ta": 0.57, "B": 0.01}, "threshold_shift_V": 0.218, "largest_force_left_eV_per_angstrom": 0.094, "dopants": {"B": {"effective_coordination_number": 2.97, "oxygen_bond_angstrom": 1.368, "share_of_its_oxygens_on_Si": 0.2, "share_of_its_oxygens_on_Hf": 0.4}, "Ta": {"effective_coordination_number": 4.56, "oxygen_bond_angstrom": 1.919, "share_of_its_oxygens_on_Si": 0.04, "share_of_its_oxygens_on_Hf": 0.65}}, "Si_O_Si_bridges": 47, "oxygens_on_one_Si": 2, "O_O_bonds": 0}, "structure_from_the_learned_potentials": {"cell_angstrom": [10.5, 10.5, 29.0], "elements": "O Si Si O Si Si O O O O O O O O Si Si O Si O O Si O Si O O O O O O O O O Si Si Si Si O Si O O O O O O O O O Si Si Si O O Si O Si Si Si O O Si O Si O O O O O O O O Si O O O O Hf O Hf Hf O O Hf O O Hf O O O O O O O O O Hf O O O O Hf Hf O Hf Hf Hf O O Hf O Hf O O Hf Hf Hf O Hf O Hf Hf O Hf O O O O O O O O O O O O Hf O O Hf O O Hf Hf O O O O O Ta O Ta O O O O Ta B Ta O O O O O O O O B O Ta Ta O", "tags": "00111101010010011110101010000111100000111001111110000100010111100000100121211221211121122222111212121221122221222221121211111112212111122221121211111111111111111111111111", "positions_angstrom": [[3.792, 8.636, 7.415], [7.759, 6.128, 5.682], [9.895, 1.176, 9.197], [5.603, 9.318, 12.023], [0.146, 8.646, 8.721], [2.054, 9.383, 10.846], [2.529, 9.743, 5.486], [4.07, 5.219, 9.614], [0.84, 8.974, 7.289], [9.656, 7.361, 8.744], [9.82, 1.981, 7.817], [0.315, 0.647, 5.797], [1.243, 8.379, 9.871], [5.934, 2.507, 5.391], [5.158, 8.145, 8.156], [5.881, 0.356, 11.588], [8.035, 3.329, 11.591], [3.181, 1.14, 8.864], [4.669, 1.374, 11.954], [5.305, 6.587, 7.774], [0.672, 2.331, 11.641], [7.894, 6.068, 7.293], [4.835, 5.23, 11.049], [7.062, 10.428, 5.346], [6.506, 3.015, 9.44], [6.581, 5.103, 5.234], [7.075, 1.338, 7.543], [5.059, 8.904, 5.108], [7.426, 7.683, 5.273], [5.054, 8.271, 9.744], [3.151, 8.549, 11.644], [6.105, 0.457, 9.983], [7.454, 4.075, 10.251], [0.003, 4.905, 5.82], [1.467, 10.311, 6.57], [2.9, 5.617, 5.615], [6.392, 8.9, 7.413], [5.436, 4.038, 5.699], [4.181, 3.962, 11.844], [4.745, 6.643, 11.837], [8.56, 1.399, 10.064], [0.161, 3.307, 5.667], [8.515, 2.015, 5.494], [6.427, 5.17, 10.802], [1.051, 9.991, 11.966], [0.591, 1.857, 10.085], [3.246, 2.444, 9.869], [8.4, 1.76, 11.635], [6.1, 1.57, 8.795], [7.073, 1.446, 5.925], [10.377, 5.223, 7.419], [4.625, 1.343, 8.123], [3.629, 8.592, 5.779], [8.642, 4.847, 9.44], [6.535, 8.962, 5.774], [9.963, 1.967, 6.197], [4.356, 5.309, 8.038], [2.174, 2.125, 12.215], [9.2, 5.596, 5.099], [3.589, 2.486, 11.469], [2.888, 10.438, 9.924], [4.674, 8.176, 11.323], [9.945, 10.069, 9.074], [1.372, 5.433, 5.147], [4.016, 4.548, 5.028], [2.956, 5.472, 7.24], [5.168, 4.098, 7.314], [2.117, 0.875, 7.644], [9.879, 1.467, 12.33], [3.246, 7.139, 5.207], [9.157, 5.873, 8.272], [7.271, 0.841, 12.316], [4.302, 7.544, 23.972], [2.634, 4.103, 18.311], [0.804, 10.358, 23.928], [6.108, 10.47, 19.795], [4.404, 1.153, 20.087], [0.804, 3.738, 22.438], [4.304, 8.99, 22.45], [0.277, 3.876, 11.913], [6.056, 5.153, 21.956], [2.632, 5.322, 19.891], [1.738, 6.656, 14.253], [6.286, 8.256, 15.51], [4.303, 3.737, 22.44], [6.231, 3.629, 18.326], [8.215, 6.502, 15.453], [6.056, 10.403, 21.966], [0.803, 5.104, 23.912], [7.801, 10.357, 23.927], [7.806, 5.105, 23.913], [2.554, 5.152, 21.957], [7.728, 9.199, 20.409], [7.808, 1.089, 19.816], [2.664, 10.45, 19.909], [7.801, 2.3, 23.968], [9.629, 7.93, 19.074], [7.801, 7.544, 23.971], [4.233, 9.402, 16.678], [6.052, 6.4, 23.542], [6.076, 5.296, 19.693], [4.301, 2.298, 23.971], [0.804, 8.992, 22.453], [0.864, 3.079, 18.492], [10.05, 7.028, 14.674], [2.554, 2.623, 22.155], [9.554, 7.877, 22.161], [7.803, 8.991, 22.451], [9.552, 10.404, 21.971], [8.146, 2.811, 18.875], [6.052, 7.877, 22.16], [2.553, 10.404, 21.968], [9.553, 6.398, 23.543], [9.552, 1.156, 23.552], [2.553, 6.399, 23.542], [0.787, 9.64, 20.368], [9.485, 5.936, 19.894], [0.803, 2.3, 23.967], [9.409, 9.982, 19.695], [6.053, 1.152, 23.549], [1.903, 4.234, 15.686], [0.84, 7.956, 17.978], [9.605, 4.34, 18.59], [8.002, 10.209, 16.874], [9.921, 1.57, 18.678], [5.896, 6.36, 17.634], [8.122, 2.316, 16.863], [9.552, 2.625, 22.157], [4.307, 10.356, 23.924], [4.316, 6.47, 19.717], [4.304, 5.103, 23.913], [4.347, 9.151, 20.238], [2.272, 1.593, 18.779], [0.996, 3.907, 20.349], [4.305, 8.058, 18.34], [9.554, 5.152, 21.955], [6.051, 2.624, 22.156], [7.802, 3.739, 22.438], [2.554, 7.878, 22.16], [4.344, 3.935, 20.264], [4.172, 2.584, 18.664], [2.553, 1.154, 23.55], [7.685, 3.986, 20.397], [0.803, 7.544, 23.972], [7.621, 6.459, 19.84], [9.731, 0.626, 14.846], [6.1, 9.074, 18.29], [2.663, 5.978, 15.628], [9.23, 8.506, 13.332], [6.375, 6.301, 15.836], [6.073, 1.022, 15.312], [4.476, 6.064, 15.151], [0.439, 2.551, 16.46], [0.252, 3.364, 14.219], [10.41, 9.871, 13.543], [0.851, 3.386, 15.439], [6.125, 2.638, 16.336], [4.318, 2.847, 16.635], [1.057, 6.495, 19.5], [0.78, 8.935, 14.782], [6.483, 4.319, 15.537], [2.842, 6.892, 17.315], [5.752, 1.128, 17.913], [0.37, 6.749, 16.494], [2.508, 9.018, 18.543], [0.015, 4.3, 13.209], [10.476, 9.886, 17.599], [9.477, 0.786, 16.694], [5.985, 9.893, 16.431], [9.984, 5.489, 13.457]]}, "structure_after_r2SCAN": {"cell_angstrom": [10.5, 10.5, 29.0], "elements": "O Si Si O Si Si O O O O O O O O Si Si O Si O O Si O Si O O O O O O O O O Si Si Si Si O Si O O O O O O O O O Si Si Si O O Si O Si Si Si O O Si O Si O O O O O O O O Si O O O O Hf O Hf Hf O O Hf O O Hf O O O O O O O O O Hf O O O O Hf Hf O Hf Hf Hf O O Hf O Hf O O Hf Hf Hf O Hf O Hf Hf O Hf O O O O O O O O O O O O Hf O O Hf O O Hf Hf O O O O O Ta O Ta O O O O Ta B Ta O O O O O O O O B O Ta Ta O", "tags": "00111101010010011110101010000111100000111001111110000100010111100000100121211221211121122222111212121221122221222221121211111112212111122221121211111111111111111111111111", "positions_angstrom": [[3.792, 8.636, 7.415], [7.759, 6.128, 5.682], [9.911, 1.194, 9.203], [5.626, 9.346, 12.017], [0.15, 8.652, 8.727], [2.074, 9.412, 10.818], [2.529, 9.743, 5.486], [4.049, 5.241, 9.61], [0.84, 8.974, 7.289], [9.654, 7.37, 8.736], [9.82, 1.981, 7.817], [0.315, 0.647, 5.797], [1.262, 8.388, 9.863], [5.934, 2.507, 5.391], [5.158, 8.145, 8.156], [5.903, 0.384, 11.582], [8.008, 3.39, 11.583], [3.184, 1.152, 8.855], [4.672, 1.388, 11.941], [5.305, 6.587, 7.774], [0.697, 2.474, 11.571], [7.894, 6.068, 7.293], [4.835, 5.27, 11.031], [7.062, 10.428, 5.346], [6.495, 3.03, 9.437], [6.581, 5.103, 5.234], [7.075, 1.338, 7.543], [5.059, 8.904, 5.108], [7.426, 7.683, 5.273], [5.06, 8.29, 9.741], [3.162, 8.595, 11.644], [6.124, 0.474, 9.978], [7.438, 4.108, 10.23], [0.003, 4.905, 5.82], [1.467, 10.311, 6.57], [2.9, 5.617, 5.615], [6.392, 8.9, 7.413], [5.436, 4.038, 5.699], [4.226, 3.984, 11.826], [4.746, 6.676, 11.829], [8.582, 1.436, 10.074], [0.161, 3.307, 5.667], [8.515, 2.015, 5.494], [6.419, 5.228, 10.738], [1.084, 10.126, 11.87], [0.614, 1.914, 10.046], [3.262, 2.458, 9.856], [8.409, 1.834, 11.628], [6.099, 1.582, 8.791], [7.073, 1.446, 5.925], [10.377, 5.223, 7.419], [4.625, 1.343, 8.123], [3.629, 8.592, 5.779], [8.646, 4.844, 9.428], [6.535, 8.962, 5.774], [9.963, 1.967, 6.197], [4.356, 5.309, 8.038], [2.178, 2.23, 12.188], [9.2, 5.596, 5.099], [3.61, 2.518, 11.453], [2.931, 10.436, 9.891], [4.681, 8.212, 11.321], [9.967, 10.088, 9.086], [1.372, 5.433, 5.147], [4.016, 4.548, 5.028], [2.956, 5.472, 7.24], [5.168, 4.098, 7.314], [2.117, 0.875, 7.644], [9.912, 1.637, 12.298], [3.246, 7.139, 5.207], [9.157, 5.873, 8.272], [7.292, 0.891, 12.297], [4.529, 8.093, 23.819], [2.853, 4.626, 18.132], [1.032, 10.907, 23.774], [6.333, 10.968, 19.641], [4.63, 1.668, 19.934], [1.031, 4.287, 22.284], [4.532, 9.539, 22.297], [0.334, 4.039, 11.754], [6.283, 5.702, 21.802], [2.861, 5.835, 19.734], [1.983, 7.035, 14.158], [6.625, 8.684, 15.396], [4.53, 4.286, 22.286], [6.454, 4.082, 18.182], [8.476, 6.786, 15.368], [6.283, 10.952, 21.812], [1.03, 5.652, 23.759], [8.028, 10.906, 23.773], [8.033, 5.654, 23.759], [2.781, 5.701, 21.803], [7.958, 9.718, 20.25], [8.004, 1.62, 19.69], [2.878, 10.97, 19.761], [8.028, 2.849, 23.815], [9.863, 8.435, 18.896], [8.028, 8.093, 23.818], [4.503, 9.822, 16.472], [6.28, 6.949, 23.389], [6.315, 5.805, 19.532], [4.529, 2.847, 23.817], [1.031, 9.54, 22.299], [1.094, 3.586, 18.336], [10.277, 7.298, 14.563], [2.781, 3.172, 22.002], [9.781, 8.426, 22.007], [8.031, 9.54, 22.298], [9.779, 10.952, 21.817], [8.375, 3.314, 18.744], [6.28, 8.426, 22.006], [2.78, 10.953, 21.815], [9.78, 6.947, 23.389], [9.779, 1.705, 23.398], [2.78, 6.948, 23.389], [1.01, 10.154, 20.216], [9.705, 6.456, 19.728], [1.031, 2.849, 23.814], [9.631, 10.49, 19.532], [6.28, 1.701, 23.396], [2.055, 4.626, 15.536], [1.075, 8.444, 17.805], [9.846, 4.837, 18.441], [8.237, 10.675, 16.955], [10.151, 2.064, 18.579], [6.189, 6.761, 17.5], [8.347, 2.784, 16.744], [9.78, 3.174, 22.004], [4.535, 10.905, 23.771], [4.546, 6.975, 19.541], [4.532, 5.652, 23.759], [4.546, 9.673, 20.091], [2.491, 2.112, 18.646], [1.247, 4.412, 20.187], [4.485, 8.573, 18.2], [9.781, 5.701, 21.802], [6.279, 3.173, 22.003], [8.029, 4.288, 22.285], [2.781, 8.427, 22.007], [4.564, 4.458, 20.105], [4.395, 3.089, 18.521], [2.78, 1.703, 23.397], [7.92, 4.519, 20.239], [1.031, 8.093, 23.818], [7.846, 6.98, 19.697], [9.845, 0.944, 14.768], [6.293, 9.51, 18.176], [2.867, 6.362, 15.551], [9.367, 8.756, 13.319], [6.613, 6.726, 15.711], [6.362, 1.442, 15.192], [4.686, 6.487, 15.093], [0.637, 2.927, 16.322], [0.465, 3.64, 14.061], [10.515, 10.149, 13.497], [1.05, 3.736, 15.285], [6.355, 3.078, 16.2], [4.543, 3.307, 16.492], [1.291, 7.018, 19.363], [0.954, 9.272, 14.727], [6.692, 4.731, 15.363], [3.042, 7.385, 17.184], [5.963, 1.568, 17.766], [0.606, 7.119, 16.393], [2.725, 9.556, 18.367], [0.191, 4.55, 13.045], [10.758, 10.386, 17.454], [9.701, 1.252, 16.601], [6.261, 10.322, 16.326], [10.255, 5.782, 13.289]]}, "run_times": ["melt and quench of 2 cells with the learned potential PET-MAD, 64 runs (170 atoms): 2,229 to 7,857 s each on 4 vCPUs (AMD EPYC, Intel Xeon).", "r²SCAN relaxation, 128 runs (170 atoms): 117 to 1,176 s each on 16 vCPUs (AMD EPYC, Intel Xeon).", "HSE06 single point, 4 runs (170 atoms): 427 to 1,407 s each on 16 vCPUs (AMD EPYC, Intel Xeon)."]}